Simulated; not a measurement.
{"formula": "C8H7ClO", "space_group": "P2_12_12_1", "property": "spin–orbit splittings at the band edges", "method": {"name": "r²SCAN with spin–orbit coupling", "program": "dft", "known_error": "In our tests on 11 semiconductors with no atom heavier than tellurium, r²SCAN's split-off energies were typically 5% under the measured ones (in Carrier and Wei, arXiv:cond-mat/0403409), while its gaps are usually too narrow, and its spin splittings have had only one test against measurement (Sakano et al., arXiv:1205.3005)."}, "notes": ["The bands, and so the gap, were made self-consistent with spin–orbit coupling, with no atom moved.", "The remaining notes are on the crystal's structure and ground state.", "In a crystal of molecules, the gap in r²SCAN+rVV10 was typically 35 to 45% narrower than by G₀W₀ in our tests."], "values": {"r²SCAN_gap_without_the_coupling_eV": 3.0, "r²SCAN_gap_with_the_coupling_eV": 3.0, "valence_top_at": "Γ", "conduction_bottom_at": "Γ", "valence_spin_splitting_meV": 0, "valence_spin_splitting_coefficient_α_eV_Å": "under 0.05", "conduction_spin_splitting_meV": 0, "conduction_spin_splitting_coefficient_α_eV_Å": "under 0.05"}, "structure": {"cell": {"a": 3.851, "b": 9.248, "c": 19.352}, "sites": [["C", "4a", 0.0488, 0.123, 0.1358], ["C", "4a", 0.0409, 0.0148, 0.0236], ["C", "4a", 0.105, 0.6108, 0.2153], ["C", "4a", 0.1366, 0.3949, 0.451], ["C", "4a", 0.1268, 0.5032, 0.3373], ["C", "4a", 0.1321, 0.1295, 0.0661], ["C", "4a", 0.2202, 0.3901, 0.3816], ["C", "4a", 0.2214, 0.493, 0.263], ["H", "4a", 0.1237, 0.2126, 0.1687], ["H", "4a", 0.1732, 0.1299, 0.2801], ["H", "4a", 0.1376, 0.7011, 0.8609], ["H", "4a", 0.2098, 0.3081, 0.4856], ["H", "4a", 0.1704, 0.5818, 0.1624], ["H", "4a", 0.2329, 0.7126, 0.229], ["H", "4a", 0.2297, 0.7783, 0.5454], ["O", "4a", 0.1045, 0.6086, 0.7417], ["Cl", "4a", 0.153, 0.0198, 0.9368]], "relaxed_in": "r²SCAN+rVV10", "starting_structure": "a measured one from the Crystallography Open Database"}, "ground_state": {"method": "r²SCAN+rVV10", "program": "dft", "energy_above_hull_meV_per_atom": 198, "magnetic_order": "none"}, "notes_on_the_results": {"notes": ["Without the coupling, neither edge is a threefold level that lies clear of the other bands, so no split-off energy is given.", "Spins at the valence edge: the band's two branches lie within 1 meV of each other. Near Γ they have no splitting that is linear in k, or one with a coefficient under 0.05 eV Å.", "Spins at the conduction edge: the band's two branches lie within 1 meV of each other. Near Γ they have no splitting that is linear in k, or one with a coefficient under 0.05 eV Å. The fit gives about 0.005, which is too small to be resolved here.", "The remaining notes are on the crystal's structure and ground state.", "Its volume ends 7% smaller than in the measured structure from which it began. The calculation leaves out thermal and zero-point expansion."]}, "run_times": {"this_property": ["r²SCAN single point, 2 runs (68 atoms): 17 s (16 k-points) and 45 s (72 k-points) on 16 vCPUs (Intel Xeon).", "r²SCAN single point with band energies, 2 runs (68 atoms, 16 k-points): 14 s (bands at 4 k-points) and 30 s (bands at 42 k-points) on 16 vCPUs (Intel Xeon).", "r²SCAN+SOC single point with band energies (68 atoms, 16 k-points, with a search for the band edges over many further k-points): 1.8 min on 16 vCPUs (AMD EPYC).", "Together these used 58 vCPU-minutes."]}}